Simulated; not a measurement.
{"formula": "LuAgSi", "space_group": "P-62m", "property": "core-level shift in X-ray photoemission", "of": {"line": "Ag 3d", "reference": "silver, in space group 225"}, "method": {"name": "r²SCAN without spin–orbit coupling, with a core electron lifted to the Fermi level on one atom in a supercell of 81 atoms, and the valence electrons relaxed (ΔSCF). Our own script subtracts the reference crystal's result", "program": "VASP 6.6.1", "known_error": "In our tests on 43 lines of metals it missed the measured shifts by 0.3 eV on average, and Pd's and Pt's in intermetallics were about 0.6 too high."}, "notes": ["A positive shift is a higher binding energy than the reference's. The initial-state part is from the level's depth in the ground state, and the screening part is positive where the hole is screened less well than in the reference. Satellites, vibrations and surfaces are left out.", "The level's depth is from the crystal's own cell, and the screening part from two runs of the supercell with the same settings, with the hole and without. There the hole's atom is a species of its own, and the others may have softer PAW files.", "The reference was calculated at its measured structure."], "caution": "The crystal's structure or ground state is in some doubt; see the notes after the results.", "values": {"binding_energy_from_the_fermi_level_eV": 369.06, "binding_energy_shift_eV": 0.76, "initial_state_part_eV": 0.85, "screening_part_eV": -0.1, "counted_from": "the Fermi level", "reference_counted_from": "the Fermi level"}, "structure": {"cell": {"a": 6.908, "c": 4.108}, "sites": [["Lu", "3f", 0.4188, 0, 0], ["Ag", "3g", 0.7488, 0, 0.5], ["Si", "1a", 0, 0, 0], ["Si", "2d", "1/3", "2/3", 0.5]], "relaxed_in": "r²SCAN", "starting_structure": "a calculated one from the Materials Project"}, "ground_state": {"method": "r²SCAN", "program": "our DFT code", "energy_above_hull_meV_per_atom": 0, "magnetic_order": "none"}, "notes_on_the_results": {"notes": ["The remaining notes are on the crystal's structure and ground state.", "Learned potentials relaxed some other structures of this formula and put them higher, and DFT didn't calculate them, so one may still be lower."]}, "run_times": {"this_property": ["VASP, r²SCAN ground state with its core levels, 2 runs: 19 s (1 atom, 23×23×23 k-mesh) and 2.2 min (9 atoms, 588 k-points) on 16 vCPUs (AMD EPYC).", "VASP, r²SCAN ΔSCF core-level binding energy from a ground state and a core-hole run, 2 runs: 3.0 min (27 atoms, 4×4×4 k-mesh) and 57 min (81 atoms, 3×3×3 k-mesh) on 16 vCPUs (AMD EPYC).", "Together these used 17 vCPU-hours.", "Its runs, timed or not, include those on its reference."]}}